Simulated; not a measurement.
{"formula": "SrHfO3", "space_group": "Imma", "property": "Seebeck coefficient against doping and temperature", "of": {"carriers": "electrons"}, "method": {"name": "Boltzmann equation at a constant relaxation time, on HSE06's bands with spin–orbit coupling, as our own script fitted them to its levels and r²SCAN's", "program": "The DFT code and BoltzTraP2 26.3.1", "known_error": "In our only tests with gaps over 1 eV in r²SCAN, on three oxides and TiCoSb, whose gaps reach 2.2 eV, it fell short of all 14 measured coefficients, typically by a third."}, "notes": ["BoltzTraP2 interpolated the bands from 259 k-points that symmetry leaves distinct, and misses further points near the edges by about 1 meV.", "Each mass is that of one parabolic band with as many electrons and the same conductivity or Seebeck coefficient.", "The values without an axis are for grains of all orientations side by side.", "While one sign of carrier conducts, the coefficient depends on how the relaxation time changes with energy, and not on its length. The second set of values has scattering in proportion to the density of states, which in doped crystals missed measurements by more, nearly always falling short, and sometimes had the wrong sign.", "Doping only moves the Fermi level in the static crystal's bands, which is crude at 10²¹ per cm³. Phonon drag and polarons are left out, and whether the crystal can be so doped or so heated isn't calculated.", "The remaining notes are on the crystal's structure and ground state.", "The gap in r²SCAN is typically 20 to 30% too narrow, by our tests."], "structure": {"cell": {"a": 5.791, "b": 8.135, "c": 5.809}, "sites": [["Sr", "4e", 0, 0.25, 0.4912], ["Hf", "4a", 0, 0, 0], ["O", "4e", 0, 0.25, 0.9233], ["O", "8g", 0.25, 0.0417, 0.25]], "relaxed_in": "r²SCAN", "starting_structure": "a calculated one from the Materials Project"}, "values": {"net_doping_per_cm3": [1e+18, 1e+19, 1e+20, 1e+21], "seebeck_coefficient_microvolt_per_K": {"300 K": [-443, -250, -93, -37], "600 K": [-541, -344, -166, -76], "900 K": [-610, -413, -228, -112]}, "seebeck_coefficient_with_scattering_by_density_of_states_microvolt_per_K": {"300 K": [-390, -201, -59, -3], "600 K": [-481, -285, -109, -13], "900 K": [-533, -336, -149, -30]}, "seebeck_coefficient_by_axis_microvolt_per_K": {"a": {"300 K": [-444, -250, -93, -33], "600 K": [-540, -344, -164, -68], "900 K": [-604, -407, -221, -102]}, "b": {"300 K": [-438, -245, -89, -55], "600 K": [-545, -350, -180, -107], "900 K": [-641, -445, -267, -150]}, "c": {"300 K": [-444, -251, -93, -34], "600 K": [-540, -344, -165, -71], "900 K": [-606, -409, -224, -105]}}, "conductivity_over_relaxation_time_1e18_per_ohm_m_s": {"300 K": [0.048, 0.48, 4.6, 37], "600 K": [0.046, 0.46, 4.5, 37], "900 K": [0.044, 0.44, 4.3, 37]}, "conductivity_over_relaxation_time_by_axis_1e18_per_ohm_m_s": {"a": {"300 K": [0.068, 0.67, 6.5, 48], "600 K": [0.065, 0.65, 6.3, 48], "900 K": [0.061, 0.61, 5.9, 47]}, "b": {"300 K": [0.016, 0.16, 1.5, 19], "600 K": [0.015, 0.15, 1.5, 20], "900 K": [0.016, 0.16, 1.6, 21]}, "c": {"300 K": [0.061, 0.6, 5.8, 45], "600 K": [0.058, 0.58, 5.7, 45], "900 K": [0.055, 0.55, 5.4, 44]}}, "fermi_level_above_the_conduction_band_bottom_eV": {"300 K": [-0.07, 0.0, 0.11, 0.4], "600 K": [-0.19, -0.07, 0.08, 0.38], "900 K": [-0.34, -0.16, 0.04, 0.36]}, "conductivity_mass_in_electron_masses": {"300 K": [0.58, 0.59, 0.61, 0.75], "600 K": [0.61, 0.61, 0.63, 0.75], "900 K": [0.64, 0.64, 0.66, 0.76]}, "seebeck_mass_in_electron_masses": {"300 K": [0.68, 0.68, 0.71, 1.2], "600 K": [0.72, 0.72, 0.76, 1.3], "900 K": [0.82, 0.83, 0.88, 1.4]}, "highest_power_factor_over_relaxation_time_1e10_W_per_m_K2_s": {"300 K": 5.1, "600 K": 22, "900 K": 47}, "doping_at_that_power_factor_per_cm3": {"300 K": 1e+21, "600 K": 1e+21, "900 K": 1e+21}, "seebeck_coefficient_at_that_power_factor_microvolt_per_K": {"300 K": -37, "600 K": -76, "900 K": -112}, "with_a_coefficient_of_at_least_100_microvolt_per_K": {"highest_power_factor_over_relaxation_time_1e10_W_per_m_K2_s": {"300 K": 4.1, "600 K": 15}, "doping_at_that_power_factor_per_cm3": {"300 K": 5e+19, "600 K": 4e+20}, "seebeck_coefficient_at_that_power_factor_microvolt_per_K": {"300 K": -127, "600 K": -101}}, "gap_of_these_bands_eV": 5.62}, "ground_state": {"method": "r²SCAN", "program": "dft", "energy_above_hull_meV_per_atom": 0, "magnetic_order": "none"}, "notes_on_the_results": {"notes": ["The bands are r²SCAN's, corrected by a fit to HSE06's own levels at 42 k-points. Near the edges the fit misses a point that is left out of it by about 5 meV, on average.", "The bands have a gap of 5.62 eV, against a gap of 4.58 eV in r²SCAN with spin–orbit coupling.", "Within 0.3 eV of their bottom, the conduction bands have minima at Γ (one valley) and at Γ (one valley, 0.24 eV higher).", "The highest power factor is sought among the dopings of 10¹⁷ to 10²¹ per cm³ that give the coefficient the carriers' own sign, and leave the Fermi level within 0.5 eV of the gap. At 300, 600 and 900 K it is still rising at one of those limits. At 300 and 600 K its coefficient is under 100 μV/K in size, so the carriers' own conduction of heat would leave a poor thermoelectric."]}, "run_times": {"this_property": ["r²SCAN+SOC single point with band energies, 4 runs (10 atoms, 4×4×4 k-mesh): from 12 s (bands at 60 k-points) to 26 s (bands at 88 k-points) on 16 vCPUs, summing to 70 s.", "r²SCAN+SOC single point with band energies, 3 runs (10 atoms, 4×4×4 k-mesh): from 14 s (bands at 8 k-points) to 16 s (bands at 4 k-points) on 4 vCPUs (AMD EPYC), summing to 45 s.", "Gaussian-process model of a hybrid's correction to the bands, 3 runs: 2 s each on 4 vCPUs (AMD EPYC), summing to 6 s.", "HSE06+SOC single point with band energies, 2 runs (10 atoms, 3×3×3 k-mesh, light settings): 44 s (bands at 15 k-points) and 91 s (bands at 19 k-points) on 16 vCPUs.", "BoltzTraP2, band interpolation and Boltzmann transport (10 atoms, 12 bands, 259 irreducible k-points): 8 s on 4 vCPUs (AMD EPYC).", "BoltzTraP2, band interpolation and search for valleys (10 atoms, 12 bands, 259 irreducible k-points): 5 s on 4 vCPUs (AMD EPYC).", "Together these used 59 vCPU-minutes."]}}